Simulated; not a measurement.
{"formula": "BaVF5", "space_group": "C2/c", "property": "band gap and magnetic moments under pressure", "method": {"name": "r²SCAN+U (U = 1 eV on V), from cells of slightly less and more volume with the shape and atoms relaxed, at 0 K", "program": "dft", "known_error": "In our tests of r²SCAN on nine mostly stiff crystals without moments, the gap's dE/d ln V was on average 1.0 eV from the measured one and its dE/dP 7 meV per GPa, though a soft crystal's error per GPa can be many times that, and those tests say nothing of a magnet's slopes."}, "notes": ["The remaining notes are on the crystal's structure and ground state.", "In our tests on five chlorides and bromides, the gap in r²SCAN with a U was up to 1.5 eV too narrow. We have tested no fluoride, whose gap may be several eV too narrow.", "r²SCAN+U can choose the wrong magnetic order, or give one to a crystal that really has none."], "caution": "Some of these results are doubtful; see the notes after them.", "structure": {"cell": {"a": 9.72, "b": 7.038, "c": 8.095, "beta": 114.36}, "sites": [["Ba", "4e", 0, 0.449, 0.25], ["V", "4a", 0, 0, 0], ["F", "4e", 0, 0.06, 0.25], ["F", "8f", 0.0132, 0.2714, 0.9709], ["F", "8f", 0.2124, 0.0193, 0.6071]], "relaxed_in": "r²SCAN+U (U = 1 eV on V)", "starting_structure": "a calculated one from the Alexandria database"}, "values": {"gap_slope_with_pressure_meV_per_GPa": null, "gap_slope_with_log_volume_eV": null, "least_direct_gap_slope_with_log_volume_eV": null, "log_moment_slope_with_log_volume": null, "hydrostatic_bulk_modulus_GPa": null}, "ground_state": {"method": "r²SCAN+U", "program": "dft", "energy_above_hull_meV_per_atom": 62, "band_gap_eV": 1.91, "magnetic_order": "antiferromagnetic"}, "notes_on_the_results": {"notes": ["Under pressure the cell's shape doesn't follow smoothly, so the numbers that follow may be far off, and don't count as results. With 2% less and more volume (steps of 0.02 in ln V), and the shape and atoms relaxed, in the same magnetic order, the pressure changes by +0.60 and −1.18 GPa, which is a bulk modulus of 44.5 GPa. Each 1% of volume changes a by 0.13%, b by 0.45% and c by 0.27%, and the angles too. The r²SCAN+U gap changes by −4 meV when squeezed and by +2 meV when stretched, so dE/d ln V is 0.16 eV and dE/dP is −3.5 meV per GPa. The gap stays direct, so the least direct gap has nearly the same slope. The integral of the spin density's size, which is 0.30 μB per atom, changes by −0.11% when squeezed and by +0.14% when stretched, so d ln m/d ln V is 0.06.", "Its elastic constants didn't settle whether the structure is mechanically stable, and these results are for it with its symmetry kept.", "The remaining notes are on the crystal's structure and ground state.", "The crystal lies 62 meV per atom above another structure of this formula, one built by analogy with a form of BaMnF₅, in space group P2_12_12_1."]}, "run_times": {"this_property": ["r²SCAN+U relaxation in a fixed cell, 9 runs (14 atoms, 144 k-points, spin-polarised): from 40 s (4 steps) to 90 s (5 steps) on 16 vCPUs (AMD EPYC), summing to 9.4 min.", "r²SCAN+U single point with band energies, 3 runs (14 atoms, 144 k-points, bands at 94 k-points, spin-polarised): 21 to 34 s each on 16 vCPUs (AMD EPYC), summing to 88 s.", "Together these used 2.9 vCPU-hours."]}}